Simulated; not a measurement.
{"formula": "Fr4Mn3F10", "space_group": "I4/mmm", "property": "altermagnetism and spin splitting", "method": {"name": "r²SCAN+U (U = 1.7 eV on Mn)", "program": "dft", "known_error": "Its classing of a given order agreed with a second analysis for all 137 antiferromagnets in our tests, so it is as sure as the calculated order and structure."}, "notes": ["The values leave out spin–orbit coupling.", "The remaining notes are on the crystal's structure and ground state.", "Nearly all the compounds of Fr from which the hull is built are copies of like elements' compounds, so a missing competing phase is likelier than usual.", "In our tests on five chlorides and bromides, the gap in r²SCAN with a U was up to 1.5 eV too narrow. We have tested no fluoride, whose gap may be several eV too narrow.", "r²SCAN+U can choose the wrong magnetic order, or give one to a crystal that really has none."], "values": {"is_altermagnet": false, "largest_spin_moment_within_a_sphere_μB": 4.32}, "structure": {"cell": {"a": 4.384, "c": 32.681}, "sites": [["Fr", "4e", 0, 0, 0.2966], ["Fr", "4e", 0, 0, 0.4326], ["Mn", "2a", 0, 0, 0], ["Mn", "4e", 0, 0, 0.1337], ["F", "4c", 0, 0.5, 0], ["F", "4e", 0, 0, 0.0667], ["F", "4e", 0, 0, 0.1974], ["F", "8g", 0, 0.5, 0.1351]], "relaxed_in": "r²SCAN+U (U = 1.7 eV on Mn)", "starting_structure": "a guess, made by putting other elements into another crystal's structure, with its cell estimated from like compounds, by learned potentials and a fit to DFT's volumes"}, "ground_state": {"method": "r²SCAN+U", "program": "dft", "energy_above_hull_meV_per_atom": 10, "magnetic_order": "antiferromagnetic"}, "notes_on_the_results": {"notes": ["In the calculated order, spins are opposed in all of the Mn1–Mn2 pairs at 4.37 Å and in all of the Mn1–Mn1 pairs at 4.38 Å. An element's sites are numbered as they come in the structure. The real crystal's pattern can be another.", "It isn't an altermagnet, since a translation takes one spin's atoms to the other's, which makes the two spins' bands the same at every k-point. None of the orders that were searched is one."]}}